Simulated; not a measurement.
{"material": "amorphous Si₄₁Ca₂₅B₁₉Al₁₅ oxynitride with 10% N", "nominal_atomic_percent": {"Al": 5.99, "B": 7.59, "Ca": 9.98, "N": 6.01, "O": 54.07, "Si": 16.37}, "how_its_cells_were_made": "The learned potential PET-MAD-S 1.6 cooled 6 melts of about 100 atoms (starting temperature 4000 to 4400 K) at 110 to 120 K/ps, with its pressure corrected to DFT's, to 45% of their starting temperature, and then to 300 K in a few ps. VASP, in r²SCAN+rVV10 without spin, then relaxed each glass's atoms and volume at 0 K. Springs kept the hot anions from pairing. So fast a quench leaves more disorder than a real glass has, and the composition may really crystallise or unmix.", "caution": "Some of these results are doubtful; see the notes after them.", "cell": "Number 5 of 6. One cell's values scatter about the glass's.", "atoms_in_the_cell": {"Al": 6, "B": 8, "Ca": 10, "N": 6, "O": 54, "Si": 16}, "structure": {"method": "A learned potential's quench, last relaxed in r²SCAN+rVV10 by our DFT code.", "cubic_cell_side_angstrom": 10.909, "positions_angstrom": {"Al": [[5.61, 9.26, 0.39], [1.01, 3.6, 6.64], [7.69, 1.81, 2.2], [6.27, 8.54, 6.42], [10.84, 10.43, 7.93], [4.25, 6.25, 10.67]], "B": [[0.37, 4.33, 9.1], [1.5, 7.6, 9.82], [5.31, 4.94, 8.47], [1.35, 6.29, 7.87], [6.66, 2.02, 10.81], [2.09, 5.21, 10.5], [7.43, 1.94, 4.98], [8.67, 5.71, 9.72]], "Ca": [[4.21, 9.5, 8.3], [8.77, 6.73, 4.06], [10.85, 6.57, 0.73], [3.36, 10.88, 4.18], [0.17, 3.59, 3.45], [2.99, 8.49, 1.26], [8.09, 8.72, 8.91], [3.26, 3.53, 1.75], [10.35, 2.55, 0.01], [8.24, 2.79, 8.35]], "N": [[8.1, 1.81, 6.08], [4.61, 5.29, 7.21], [2.35, 6.7, 10.49], [0.78, 4.63, 10.47], [0.97, 4.95, 7.92], [6.82, 2.11, 3.8]], "O": [[3.47, 0.05, 6.34], [10.02, 9.95, 9.41], [1.12, 7.92, 2.25], [1.97, 5.04, 2.8], [0.6, 0.38, 0.24], [5.13, 4.3, 3.27], [8.94, 3.09, 1.94], [7.94, 1.93, 10.37], [10.11, 8.6, 4.11], [2.35, 6.86, 7.11], [4.61, 6.16, 1.53], [4.62, 7.93, 6.55], [9.61, 5.52, 2.29], [5.15, 3.06, 5.57], [9.88, 9.23, 0.98], [7.54, 7.35, 6.84], [3.68, 0.98, 8.69], [8.71, 4.68, 10.72], [7.84, 8.59, 2.59], [0.78, 7.31, 8.72], [8.36, 5.3, 8.4], [8.43, 0.25, 2.05], [1.0, 6.74, 4.57], [1.22, 8.81, 10.53], [3.04, 1.6, 0.3], [5.47, 5.59, 9.6], [5.56, 2.0, 9.97], [10.23, 0.37, 4.9], [1.19, 2.18, 1.97], [10.05, 1.0, 7.52], [10.38, 3.31, 8.85], [2.43, 10.58, 2.07], [10.57, 2.86, 5.65], [10.37, 9.32, 6.67], [6.24, 6.83, 3.51], [7.07, 5.1, 1.8], [4.03, 1.97, 3.4], [1.93, 2.2, 7.07], [8.99, 6.94, 10.08], [6.33, 2.14, 1.22], [9.46, 5.81, 5.89], [1.7, 4.29, 5.18], [7.1, 4.87, 6.03], [6.06, 3.76, 8.1], [4.74, 8.0, 10.51], [5.28, 9.07, 2.19], [3.3, 4.59, 10.69], [4.62, 10.53, 10.66], [7.34, 9.49, 0.2], [3.54, 6.19, 4.85], [1.62, 10.61, 8.11], [1.33, 9.45, 4.6], [6.34, 9.1, 4.73], [6.36, 9.55, 7.81]], "Si": [[8.55, 4.62, 1.45], [5.72, 5.61, 2.52], [10.67, 9.75, 5.17], [1.86, 0.9, 1.25], [9.77, 1.52, 6.03], [2.12, 5.56, 4.31], [8.37, 9.68, 1.46], [6.34, 8.47, 3.27], [3.78, 6.56, 6.44], [5.25, 2.8, 3.96], [2.62, 0.83, 7.45], [8.2, 5.86, 6.83], [0.78, 8.11, 3.76], [10.88, 9.84, 10.76], [4.23, 1.11, 10.18], [5.71, 4.19, 6.55]]}}, "density": {"method": "The volume that VASP's r²SCAN+rVV10 gave after the learned potential's quench.", "known_error": "It was 4% from the measured density (root mean square) in 45 oxide glasses and dense films.", "g_per_cm3": 2.62}, "thermal_conductivity": {"method": "Calculated by the harmonic theory of Allen and Feldman, in r²SCAN+rVV10 without spin, by our plane-wave PAW DFT code. That relaxed the cell's atoms again at its volume, to 0.003 eV/Å, and found its force constants by perturbation theory, at 500 eV and Γ. They were interpolated to 4×4×4 wavevectors, with the long-ranged forces of the Born charges. A mode's diffusivity sums its couplings to the others by the heat flux, and we gave that sum's delta function a Gaussian's standard deviation of 1.4 meV, which is four spacings of the lower half of the modes. The modes have Bose–Einstein statistics, and the structure is frozen at every temperature. Anharmonicity, the long free paths of sound waves, any electrons' heat and a film's interfaces are left out.", "known_error": "It usually reads low, and it failed its check on films. For about 55 bulk oxide glasses at room temperature, it gave a median 0.8 of the measured value, and 0.65 to 1.1 for eight in ten. About a quarter of those were measured as diffusivities, which we multiplied by our own heat capacities. For 19 oxide and nitride films the median was 0.8 too, but that range was 0.5 to 1.6, and it predicted the changes between one laboratory's films no better than assuming none. In–Zn and In–Ga–Zn oxides read 0.45 to 0.75, and no oxide of Hf or Zr could be checked. Other temperatures are nearly unchecked, and the cold values can be much lower still, as Si₃N₄'s was at 100 K.", "at_300_k_w_per_m_k": 0.832, "along_x_y_and_z_at_300_k_w_per_m_k": [0.732, 0.824, 0.938], "by_temperature_w_per_m_k": {"100 K": 0.457, "150 K": 0.611, "200 K": 0.712, "250 K": 0.781, "300 K": 0.832, "400 K": 0.898, "500 K": 0.939, "600 K": 0.965}}, "dielectric_response": {"method": "Perturbation theory in r²SCAN+rVV10 by our DFT code, on a shifted 2×2×2 mesh, with the ions' part from the harmonic modes at Γ. One soft mode can dominate that part in a cell.", "known_error": "These weren't themselves checked against measurements. In 356 oxide cells both constants were a median 2% above those of a method in VASP, whose static constant erred by about 25% against measured oxides. That one was 1.6 to 1.8 times too high for five of nine films with much La or Zr, and only 0.4 to 0.6 of the four highest measured constants, those of Nb₂O₅, SrTa₂O₆, LaLuO₃ and a bismuth borate.", "electronic_dielectric_constant": 2.63, "static_dielectric_constant": 7.36, "mean_born_charges_e": {"Al": 2.7, "B": 1.91, "Ca": 2.37, "N": -1.95, "O": -1.73, "Si": 3.13}}, "notes_on_the_results": {"caution": ["In this cell, as last relaxed in r²SCAN+rVV10 by our DFT code, boron has only two neighbours within 2 Å at 1 of 8 sites. The learned potential's fast quench often leaves such atoms, which a real glass needn't have. In r²SCAN+rVV10, cells with them typically have a harmonic mode at 1,800 to 2,100 cm⁻¹, which cells without them lack."]}, "run_times": ["r²SCAN+rVV10 relaxation, perturbation theory with a field and Allen–Feldman sums in our DFT code (100 atoms): 398 s on 16 vCPUs (AMD EPYC)."]}